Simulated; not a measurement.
{"molecule": "TiClBr2", "what": "How dibromochlorotitanium ionises, takes up an electron and breaks into ions, in the gas", "formula": "Br2ClTi", "about": "Each species is calculated as one molecule in vacuum, in its lowest form found. Molecules are chosen to fill series, and some have never been made.", "series": ["The ions of MClBr2, in the gas", "The ions of TiBr2X, in the gas", "The ions of TiClX2, in the gas", "The ions of TiClₙBr2, in the gas", "The ions of TiCl₃₋ₙBrₙ, in the gas", "The ions of TiClBrₙ, in the gas", "Ions by the loss of Cl from MClBr2, in the gas", "Ions by the loss of X from TiBr2X, in the gas", "Ions by the loss of Cl from TiClX2, in the gas", "Ions by the loss of Cl from TiCl₃₋ₙBrₙ, in the gas", "Ions by the loss of Cl from TiClBrₙ, in the gas", "Ions by the loss of Br from MClBr2, in the gas", "Ions by the loss of Br from TiBr2X, in the gas", "Ions by the loss of X from TiClX2, in the gas", "Ions by the loss of Br from TiClₙBr2, in the gas", "Ions by the loss of Br from TiCl₃₋ₙBrₙ, in the gas", "Ions by the loss of Br from TiClBrₙ, in the gas"], "method": {"program": "PySCF 2.15.1, with density fitting. Our own code converges most of its orbitals, by direct minimisation, moves the atoms, and does some of its sums in a faster order.", "structures": "Relaxed in ωB97X-D3(BJ) and def2-TZVP (def2-SVP on C and H past 12 atoms), with core potentials beyond Kr, and with diffuse s and p functions for an anion. Differences of its forces gave the harmonic vibrations. Hirshfeld's charges and spins rest on spherical, spin-restricted Hartree–Fock atoms in their ground configurations, with fractional fillings.", "search": "A neutral's shapes, conformers and spins were searched with the learned potential OrbMol-v2, and then with DFT. Each ion was relaxed in its likely spins, first in def2-SVP, from the neutral's structure, from forms that the potential proposed and, with up to 8 atoms, from stretched and bent ones. It's the lowest form that any start reached, even if its bonds changed. Other isomers weren't searched for, and may lie lower.", "energies": "Differences of single points on those structures, with all electrons and scalar relativity (X2C), in x2c-TZVPPall with diffuse s, p and d functions (on H, x2c-TZVPall with a diffuse s). Each electronic state is the lowest found in ωB97X-D3(BJ), and the other methods start from it. Open shells are unrestricted, and so is a singlet where that was found to lower it. The main method is ωB97M-V, whose VV10 term is added after convergence, and B2GP-PLYP is a double hybrid. Each species has the spin that is lowest in ωB97M-V, unless all three other functionals put another lower. PBE0, and r²SCAN more so, tend to spread a hole or an extra electron too widely, which makes such ions too stable. An anion counts only if it holds its electron, in ωB97M-V and at its own structure, since the energy of one that doesn't depends on the basis.", "CCSD(T)": "On BHandHLYP's determinant of the same state, in x2c-QZVPPall with diffuse s to f functions (on H, x2c-TZVPPall with diffuse s and p). The empty orbitals are cut to the natural ones with fillings over about 10⁻⁴, and MP2 adds the rest. The valence is correlated, with the outer core of groups 1 to 12 and the filled d shell of groups 13 and 14. It isn't extrapolated to a complete basis.", "shared_terms": "Every method's value includes the same spin–orbit shift, from two-component X2C with Boettger's screening, in a split-valence basis, with 30% exact and 70% non-collinear Slater exchange, whose spin part is scaled where a transition metal's spin would otherwise change. In tests that scaling itself lowered a state by up to 0.14 eV (2% of an ionisation energy), and which states had it isn't recorded. The shift can also miss much of a degenerate level's lowering, which matters most in small radicals of heavy metals. Adiabatic values and thresholds are for 0 K, with the same unscaled zero-point energies. Vertical ones have none. An affinity is positive where the anion lies below the neutral.", "neutrals_whose_search_was_refined_in_PBE0-D3(BJ)_in_dft": ["TiBr2"]}, "checks_against_measurements": ["On 24 measured vertical ionisation energies of transition metals' compounds (d⁰ and d¹⁰ halides and oxides, metallocenes and two carbonyls), ωB97M-V is off by a mean of 0.22 eV (2.3%), which passes the limit of 5% that was set beforehand, as do its trends. Its mean signed error is -0.7%, and its largest is 0.64 eV. Its differences between related molecules are 32% off, and 27 of the 30 that are clearly not zero have the right sign. The other methods' mean errors are PBE0-D3(BJ) 3.5% on 24, r²SCAN-D4 4.2% on 24, B2GP-PLYP-D3(BJ) 4.2% on 24, CCSD(T) 1.6% on 16.", "On 23 measured adiabatic ionisation energies of transition metals' compounds (small oxides, carbonyls, Cp compounds and three monofluorides), ωB97M-V is off by a mean of 0.22 eV (2.9%), which passes the limit of 5% that was set beforehand, as do its trends. It had no case like this one, so this counts as unchecked.", "On 36 measured adiabatic electron affinities of transition metals' compounds (mostly oxides and carbonyls, with only two halides), ωB97M-V is off by a mean of 0.20 eV (9.8%), which passes the limit of 12% that was set beforehand, as do its trends. It had no case like this one, so this counts as unchecked.", "On 14 measured vertical detachment energies (two thirds of them of metal halides' closed-shell anions), ωB97M-V is off by a mean of 0.13 eV (2.7%), but that is too few to judge. It gave no value for 1 more. Its mean signed error is -2.0%, and its largest is 0.22 eV. Its differences between related molecules are 17% off, and 5 of the 5 that are clearly not zero have the right sign. The other methods' mean errors are PBE0-D3(BJ) 11.1% on 14, r²SCAN-D4 15.0% on 14, B2GP-PLYP-D3(BJ) 5.4% on 14, CCSD(T) 1.2% on 14.", "On 16 measured thresholds of dissociative ionisation (of halomethanes, three hydrides and three carbonyls), ωB97M-V is off by a mean of 0.25 eV (2.1%), which passes the limit of 3% that was set beforehand, as do its trends. It had no case like this one, so this counts as unchecked.", "Vertical affinities and the other thresholds have no check of their own."], "check_of_the_search": "120 of these molecules, of up to 25 atoms, were drawn at random and calculated again from other starts, with twice the search. Of 63 main-group ones, 59 kept their ionisation energies and adiabatic affinity within 0.05 eV (about 0.5% of an ionisation energy), and in 1 a value changed by over 0.2 eV or only one search found the ion. Of 57 with a transition metal, 54 kept their ionisation energies and adiabatic affinity within 0.05 eV (about 0.5% of an ionisation energy), and in none a value changed by over 0.2 eV or only one search found the ion.", "check_in_a_second_code": "Psi4 1.11 repeated ωB97M-V's single points for 56 small molecules drawn at random, from its own first guess and with no search for the electronic state. Of 99 adiabatic ionisation energies and affinities, 88 agree within 0.02 eV (about 0.2% of an ionisation energy, or 1% of an affinity), and 9 differ by over 0.1 eV. In 8 of those Psi4's total energies are the higher, as they would be if it stopped in a higher state. The median difference is 0.3 meV. ", "doubts": ["Some of these results are doubtful; see the notes after them."], "ionisation": {"vertical_ionisation_energy": {"eV": {"ωB97M-V": 9.27, "PBE0-D3(BJ)": 9.0, "r²SCAN-D4": 8.64, "B2GP-PLYP-D3(BJ)": 8.61, "CCSD(T)": 8.81}, "agreement": "They agree on its sign, and span 0.66 eV (7% of ωB97M-V's).", "of_which_eV": {"spin–orbit": -0.01}}, "adiabatic_ionisation_energy": {"eV": {"ωB97M-V": 9.02, "PBE0-D3(BJ)": 8.78, "r²SCAN-D4": 8.47, "B2GP-PLYP-D3(BJ)": 8.45, "CCSD(T)": 8.61}, "agreement": "They agree on its sign, and span 0.57 eV (6% of ωB97M-V's).", "of_which_eV": {"zero-point": 0.02, "spin–orbit": -0.01}}, "the_ion's_relaxation_from_the_neutral's_structure_in_ωB97M-V_eV": -0.27, "the_orbital_that_is_emptied_in_ωB97M-V": {"percent_on": {"Ti 3d": 80, "Ti 4s": 10, "beyond the free atoms' filled and partly filled shells": 6}, "rms_radius_Å": 1.1, "without_that_electron_it_is_a": "singlet"}}, "attachment": {"vertical_electron_affinity": {"eV": {"ωB97M-V": 1.91, "PBE0-D3(BJ)": 1.82, "r²SCAN-D4": 1.63, "B2GP-PLYP-D3(BJ)": 1.71, "CCSD(T)": 1.76}, "agreement": "They agree on its sign, and span 0.28 eV (15% of ωB97M-V's).", "of_which_eV": {"spin–orbit": 0.0}}, "adiabatic_electron_affinity": {"eV": {"ωB97M-V": 2.37, "PBE0-D3(BJ)": 2.2, "r²SCAN-D4": 1.99, "B2GP-PLYP-D3(BJ)": 2.14, "CCSD(T)": 2.13}, "agreement": "They agree on its sign, and span 0.38 eV (16% of ωB97M-V's).", "of_which_eV": {"zero-point": 0.02, "spin–orbit": 0.0}}, "anion's_vertical_detachment_energy": {"eV": {"ωB97M-V": 2.79, "PBE0-D3(BJ)": 2.62, "r²SCAN-D4": 2.39, "B2GP-PLYP-D3(BJ)": 2.57, "CCSD(T)": 2.6}, "agreement": "They agree on its sign, and span 0.40 eV (14% of ωB97M-V's).", "of_which_eV": {"spin–orbit": -0.01}}, "the_ion's_relaxation_from_the_neutral's_structure_in_ωB97M-V_eV": -0.43, "the_extra_electron's_orbital_in_the_relaxed_anion_in_ωB97M-V": {"percent_on": {"Ti 3d": 84, "Br 4p": 10, "beyond the free atoms' filled and partly filled shells": 6}, "rms_radius_Å": 1.2, "without_that_electron_it_is_a": "doublet"}}, "breaking": {"a_threshold_is": "The least energy that an electron has to bring, for two parts at rest in their lowest forms. An ion can appear later than that, since no barrier or rate of breaking is calculated, and attachment happens only at the molecule's resonances, which aren't calculated either. A negative threshold means that the step gives out energy. To break a bond into neutrals or an ion pair, an electron usually has to excite the molecule first, which can take several eV more than the energy given. Only the breaks that are listed were calculated, and another, such as one within a ligand or the loss of H2 or HX, may need less.", "breaks": [{"parts": [{"species": "TiBr2", "name": "titanium dibromide", "spins": {"TiBr2": "triplet", "TiBr2⁺": "doublet", "TiBr2⁻": "quartet"}, "in_ωB97M-V_eV": {"adiabatic ionisation energy": 8.11, "adiabatic electron affinity": 1.41}}, {"species": "Cl", "name": "chlorine atom", "spins": {"Cl": "doublet", "Cl⁺": "triplet", "Cl⁻": "singlet"}, "in_ωB97M-V_eV": {"adiabatic ionisation energy": 12.99, "adiabatic electron affinity": 3.59}}], "thresholds": [{"bond dissociation energy at 0 K": "TiClBr2 → TiBr2 + Cl", "eV": {"ωB97M-V": 4.31, "PBE0-D3(BJ)": 4.41, "r²SCAN-D4": 4.65, "B2GP-PLYP-D3(BJ)": 4.44, "CCSD(T)": 4.5}, "agreement": "They agree on its sign, and span 0.34 eV (8% of ωB97M-V's).", "of_which_eV": {"zero-point": -0.05, "spin–orbit": -0.04}}, {"dissociative ionisation": "e⁻ + TiClBr2 → TiBr2⁺ + Cl + 2 e⁻", "eV": {"ωB97M-V": 12.42, "PBE0-D3(BJ)": 12.38, "r²SCAN-D4": 12.46, "B2GP-PLYP-D3(BJ)": 12.4, "CCSD(T)": 12.5}, "agreement": "They agree on its sign, and span 0.12 eV (1% of ωB97M-V's).", "of_which_eV": {"zero-point": -0.03, "spin–orbit": -0.04}, "dissociation_energy_of_TiClBr2⁺_into_these_in_ωB97M-V_eV": 3.4}, {"dissociative ionisation": "e⁻ + TiClBr2 → TiBr2 + Cl⁺ + 2 e⁻", "eV": {"ωB97M-V": 17.29, "PBE0-D3(BJ)": 17.38, "r²SCAN-D4": 17.68, "B2GP-PLYP-D3(BJ)": 17.33, "CCSD(T)": 17.4}, "agreement": "They agree on its sign, and span 0.39 eV (2% of ωB97M-V's).", "of_which_eV": {"zero-point": -0.05, "spin–orbit": -0.01}, "dissociation_energy_of_TiClBr2⁺_into_these_in_ωB97M-V_eV": 8.28}, {"dissociative attachment": "e⁻ + TiClBr2 → TiBr2⁻ + Cl", "eV": {"ωB97M-V": 2.9, "PBE0-D3(BJ)": 2.92, "r²SCAN-D4": 3.12, "B2GP-PLYP-D3(BJ)": 3.09, "CCSD(T)": 3.19}, "agreement": "They agree on its sign, and span 0.29 eV (10% of ωB97M-V's).", "of_which_eV": {"zero-point": -0.05, "spin–orbit": -0.04}, "dissociation_energy_of_TiClBr2⁻_into_these_in_ωB97M-V_eV": 5.27}, {"dissociative attachment": "e⁻ + TiClBr2 → TiBr2 + Cl⁻", "eV": {"ωB97M-V": 0.72, "PBE0-D3(BJ)": 0.89, "r²SCAN-D4": 1.08, "B2GP-PLYP-D3(BJ)": 0.93, "CCSD(T)": 0.98}, "agreement": "They agree on its sign, and span 0.36 eV (50% of ωB97M-V's).", "of_which_eV": {"zero-point": -0.05, "spin–orbit": 0.0}, "dissociation_energy_of_TiClBr2⁻_into_these_in_ωB97M-V_eV": 3.09}, {"ion pair": "e⁻ + TiClBr2 → TiBr2⁺ + Cl⁻ + e⁻", "eV": {"ωB97M-V": 8.83, "PBE0-D3(BJ)": 8.86, "r²SCAN-D4": 8.88, "B2GP-PLYP-D3(BJ)": 8.9, "CCSD(T)": 8.98}, "agreement": "They agree on its sign, and span 0.15 eV (2% of ωB97M-V's).", "of_which_eV": {"zero-point": -0.03, "spin–orbit": 0.0}}]}, {"parts": [{"species": "TiClBr", "name": "bromochlorotitanium", "spins": {"TiClBr": "triplet", "TiClBr⁺": "doublet", "TiClBr⁻": "quartet"}, "in_ωB97M-V_eV": {"adiabatic ionisation energy": 8.12, "adiabatic electron affinity": 1.32}}, {"species": "Br", "name": "bromine atom", "spins": {"Br": "doublet", "Br⁺": "triplet", "Br⁻": "singlet"}, "in_ωB97M-V_eV": {"adiabatic ionisation energy": 11.71, "adiabatic electron affinity": 3.23}}], "thresholds": [{"bond dissociation energy at 0 K": "TiClBr2 → TiClBr + Br", "eV": {"ωB97M-V": 3.59, "PBE0-D3(BJ)": 3.79, "r²SCAN-D4": 4.03, "B2GP-PLYP-D3(BJ)": 3.82, "CCSD(T)": 3.85}, "agreement": "They agree on its sign, and span 0.44 eV (12% of ωB97M-V's).", "of_which_eV": {"zero-point": -0.04, "spin–orbit": -0.15}}, {"dissociative ionisation": "e⁻ + TiClBr2 → TiClBr⁺ + Br + 2 e⁻", "eV": {"ωB97M-V": 11.71, "PBE0-D3(BJ)": 11.8, "r²SCAN-D4": 11.9, "B2GP-PLYP-D3(BJ)": 11.85, "CCSD(T)": 11.89}, "agreement": "They agree on its sign, and span 0.19 eV (2% of ωB97M-V's).", "of_which_eV": {"zero-point": -0.02, "spin–orbit": -0.15}, "dissociation_energy_of_TiClBr2⁺_into_these_in_ωB97M-V_eV": 2.69}, {"dissociative ionisation": "e⁻ + TiClBr2 → TiClBr + Br⁺ + 2 e⁻", "eV": {"ωB97M-V": 15.3, "PBE0-D3(BJ)": 15.54, "r²SCAN-D4": 15.85, "B2GP-PLYP-D3(BJ)": 15.49, "CCSD(T)": 15.52}, "agreement": "They agree on its sign, and span 0.55 eV (4% of ωB97M-V's).", "of_which_eV": {"zero-point": -0.04, "spin–orbit": -0.2}, "dissociation_energy_of_TiClBr2⁺_into_these_in_ωB97M-V_eV": 6.28}, {"dissociative attachment": "e⁻ + TiClBr2 → TiClBr⁻ + Br", "eV": {"ωB97M-V": 2.27, "PBE0-D3(BJ)": 2.37, "r²SCAN-D4": 2.58, "B2GP-PLYP-D3(BJ)": 2.55, "CCSD(T)": 2.62}, "agreement": "They agree on its sign, and span 0.35 eV (15% of ωB97M-V's).", "of_which_eV": {"zero-point": -0.05, "spin–orbit": -0.15}, "dissociation_energy_of_TiClBr2⁻_into_these_in_ωB97M-V_eV": 4.64}, {"dissociative attachment": "e⁻ + TiClBr2 → TiClBr + Br⁻", "eV": {"ωB97M-V": 0.36, "PBE0-D3(BJ)": 0.52, "r²SCAN-D4": 0.71, "B2GP-PLYP-D3(BJ)": 0.59, "CCSD(T)": 0.59}, "agreement": "They agree on its sign, and span 0.35 eV (97% of ωB97M-V's).", "of_which_eV": {"zero-point": -0.04, "spin–orbit": 0.01}, "dissociation_energy_of_TiClBr2⁻_into_these_in_ωB97M-V_eV": 2.73}, {"ion pair": "e⁻ + TiClBr2 → TiClBr⁺ + Br⁻ + e⁻", "eV": {"ωB97M-V": 8.48, "PBE0-D3(BJ)": 8.54, "r²SCAN-D4": 8.57, "B2GP-PLYP-D3(BJ)": 8.62, "CCSD(T)": 8.63}, "agreement": "They agree on its sign, and span 0.15 eV (2% of ωB97M-V's).", "of_which_eV": {"zero-point": -0.02, "spin–orbit": 0.0}}]}], "notes": ["In ωB97M-V the lowest dissociative ionisation here is e⁻ + TiClBr2 → TiClBr⁺ + Br + 2 e⁻, at 11.71 eV. It's the lowest in the other methods too.", "In ωB97M-V the lowest dissociative attachment here is e⁻ + TiClBr2 → TiClBr + Br⁻, at 0.36 eV. It's the lowest in the other methods too."]}, "structures": [{"species": "TiClBr2", "spin": "doublet", "⟨S²⟩_in_ωB97M-V": 0.75, "starts_relaxed": {"by the learned potential": 16, "by DFT": 5}, "in_ωB97X-D3(BJ)": {"parts": [{"part": "Ti", "count": 1, "Hirshfeld_charge_e": 0.43, "Hirshfeld_spin": 1.01}, {"part": "Cl", "count": 1, "distances_Å": {"Ti–Cl": 2.187}, "Hirshfeld_charge_e": -0.16, "Hirshfeld_spin": 0.0}, {"part": "Br", "count": 2, "distances_Å": {"Ti–Br": 2.335}, "Hirshfeld_charge_e": -0.13, "Hirshfeld_spin": 0.0}], "angles_degrees": {"Br–Ti–Br": [120], "Br–Ti–Cl": [120]}, "zero_point_energy_eV": 0.087, "harmonic_wavenumbers_cm⁻¹": "67 76 82 269 415 493", "atoms_Å": "Ti 0.000 0.000 0.000; Cl 0.498 -2.126 0.115; Br -2.114 0.673 -0.729; Br 1.582 1.610 0.599"}}, {"species": "TiClBr2⁺", "spin": "singlet", "spins_relaxed": ["singlet", "triplet"], "starts_relaxed": {"by the learned potential": 24, "by DFT": 9}, "in_ωB97X-D3(BJ)": {"parts": [{"part": "Ti", "count": 1, "Hirshfeld_charge_e": 0.71}, {"part": "Cl", "count": 1, "distances_Å": {"Ti–Cl": 2.098}, "Hirshfeld_charge_e": 0.05}, {"part": "Br", "count": 2, "distances_Å": {"Ti–Br": 2.237}, "Hirshfeld_charge_e": 0.12}], "angles_degrees": {"Br–Ti–Br": [112], "Br–Ti–Cl": [112, 113]}, "zero_point_energy_eV": 0.106, "harmonic_wavenumbers_cm⁻¹": "83 101 112 364 475 567", "atoms_Å": "Ti 0.000 0.000 0.000; Cl 0.233 -1.966 0.696; Br -2.146 0.625 -0.096; Br 1.249 1.463 1.141"}}, {"species": "TiClBr2⁻", "spin": "triplet", "⟨S²⟩_in_ωB97M-V": 2.0, "spins_relaxed": ["singlet", "triplet"], "electronic_energies_of_other_low_spins_over_this_one_eV": {"singlet": {"ωB97M-V": 0.3, "PBE0-D3(BJ)": 0.32, "r²SCAN-D4": 0.28, "B2GP-PLYP-D3(BJ)": 0.34, "note": "This is a mixture of spins (⟨S²⟩ is 0.91 in ωB97M-V), so the pure singlet's gap may differ much. It's probably about twice as large."}}, "starts_relaxed": {"by the learned potential": 40, "by DFT": 16}, "in_ωB97X-D3(BJ)": {"parts": [{"part": "Ti", "count": 1, "Hirshfeld_charge_e": 0.14, "Hirshfeld_spin": 1.88}, {"part": "Cl", "count": 1, "distances_Å": {"Ti–Cl": 2.324}, "Hirshfeld_charge_e": -0.36, "Hirshfeld_spin": 0.02}, {"part": "Br", "count": 2, "distances_Å": {"Ti–Br": 2.497}, "Hirshfeld_charge_e": -0.39, "Hirshfeld_spin": 0.05}], "angles_degrees": {"Br–Ti–Br": [112], "Br–Ti–Cl": [124]}, "zero_point_energy_eV": 0.068, "harmonic_wavenumbers_cm⁻¹": "59 67 90 208 292 382", "atoms_Å": "Ti 0.000 0.000 0.000; Cl 0.522 -2.261 0.114; Br -2.222 0.880 -0.725; Br 1.592 1.825 0.612"}}], "notes_on_the_results": {"doubts": ["ωB97M-V is 0.46 eV from CCSD(T) for the vertical ionisation energy (and over 0.35 eV for the adiabatic ionisation energy and 1 threshold), so the main value is unsure.", "CCSD(T) is unsure, since its triples move it by 0.89 eV for the vertical ionisation energy (and over 0.6 eV for the adiabatic ionisation energy).", "The methods disagree on the spin of TiBr2⁻: the doublet is lower in ωB97M-V, by up to 0.08 eV. The relaxed TiBr2⁻ is taken as the quartet in every method.", "The methods disagree on the spin of TiBr2⁻: in CCSD(T) the doublet, at the neutral's structure, is 0.09 eV below the relaxed quartet that is given, in electronic energy.", "The methods disagree on the spin of TiClBr⁻: the doublet is lower in ωB97M-V, by up to 0.13 eV. The relaxed TiClBr⁻ is taken as the quartet in every method.", "The methods disagree on the spin of TiClBr⁻: in CCSD(T) the doublet, at the neutral's structure, is 0.15 eV below the relaxed quartet that is given, in electronic energy."]}, "run_times": ["search over shapes, conformers and spins, with the learned potential OrbMol-v2, 2 runs (3 to 4 atoms): 12 to 14 s each on 4 vCPUs (AMD EPYC).", "ωB97X-D3(BJ) relaxations of a neutral species, with its vibrations, and its single points in four functionals and with spin–orbit coupling, and its ions at that structure, its Hartree–Fock orbitals and its dipole in small fields, in PySCF, 5 runs (1 to 4 atoms): 18 to 1,096 s each on 4 vCPUs (AMD EPYC).", "CCSD(T) in a quadruple-zeta basis, in PySCF, 6 runs (4 atoms): 138 to 641 s each on 16 vCPUs (AMD EPYC, Intel Xeon).", "search over the ions' shapes, conformers and spins, with the learned potential OrbMol-v2, 3 runs (3 to 4 atoms): 17 to 24 s each on 4 vCPUs (AMD EPYC, Intel Xeon).", "ωB97X-D3(BJ) relaxations of a cation, with its vibrations, and its single points in four functionals and with spin–orbit coupling, in PySCF, 5 runs (1 to 4 atoms): 14 to 1,565 s each on 4 vCPUs (AMD EPYC, Intel Xeon).", "ωB97X-D3(BJ) relaxations of an anion, with its vibrations, and its single points in four functionals and with spin–orbit coupling, in PySCF, 5 runs (1 to 4 atoms): 13 to 2,745 s each on 4 vCPUs (AMD EPYC, Intel Xeon).", "CCSD(T) in a quadruple-zeta basis, in PySCF, 6 runs (3 atoms): 266 to 881 s each on 8 vCPUs (AMD EPYC, Intel Xeon).", "CCSD(T) in a quadruple-zeta basis, in PySCF, 6 runs (1 atoms): 6 to 16 s each on 4 vCPUs (AMD EPYC)."]}